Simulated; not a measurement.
{"formula": "Rb2B4O5(OH)4·H2O", "space_group": "P-1", "property": "spin–orbit splittings at the band edges", "method": {"name": "r²SCAN with spin–orbit coupling", "program": "dft", "known_error": "In our tests on 11 semiconductors with no atom heavier than tellurium, r²SCAN's split-off energies were typically 5% under the measured ones (in Carrier and Wei, arXiv:cond-mat/0403409), while its gaps are usually too narrow, and its spin splittings have had only one test against measurement (Sakano et al., arXiv:1205.3005)."}, "notes": ["The bands, and so the gap, were made self-consistent with spin–orbit coupling, with no atom moved.", "The crystal has an inversion, which with time reversal keeps every level twofold, so no band's spins are split.", "Coordinates of k are in the reciprocal axes of the conventional cell.", "The remaining notes are on the crystal's structure and ground state.", "The gap in r²SCAN is typically 20 to 30% too narrow, by our tests."], "structure": {"cell": {"a": 7.247, "b": 8.027, "c": 9.154, "alpha": 68.27, "beta": 86.82, "gamma": 74.92}, "sites": [["Rb", "2i", 0.0923, 0.1168, 0.2087], ["Rb", "2i", 0.2027, 0.5889, 0.1954], ["H", "2i", 0.0969, 0.7488, 0.4952], ["H", "2i", 0.3506, 0.6562, 0.8231], ["H", "2i", 0.3697, 0.9235, 0.0568], ["H", "2i", 0.3664, 0.6386, 0.5217], ["H", "2i", 0.4525, 0.2118, 0.3653], ["H", "2i", 0.5031, 0.1015, 0.2489], ["B", "2i", 0.1596, 0.238, 0.5732], ["B", "2i", 0.2729, 0.1171, 0.8502], ["B", "2i", 0.3011, 0.4274, 0.8213], ["B", "2i", 0.4675, 0.2654, 0.6467], ["O", "2i", 0.0218, 0.2755, 0.4579], ["O", "2i", 0.127, 0.1502, 0.7271], ["O", "2i", 0.2223, 0.2835, 0.8979], ["O", "2i", 0.2649, 0.9511, 0.9817], ["O", "2i", 0.2666, 0.5736, 0.8731], ["O", "2i", 0.3224, 0.2925, 0.524], ["O", "2i", 0.3462, 0.746, 0.4221], ["O", "2i", 0.4138, 0.4313, 0.695], ["O", "2i", 0.4644, 0.1014, 0.7839], ["O", "2i", 0.4726, 0.2258, 0.2558]], "relaxed_in": "r²SCAN", "starting_structure": "a guess, made by putting other elements into another crystal's structure, and relaxing or resizing it with learned potentials"}, "values": {"r²SCAN_gap_without_the_coupling_eV": 5.8, "r²SCAN_gap_with_the_coupling_eV": 5.8, "valence_top_at": "zone-boundary point k = (0.5, 0, 0)", "conduction_bottom_at": "Γ", "valence_spin_splitting_meV": 0, "valence_spin_splitting_coefficient_α_eV_Å": 0, "conduction_spin_splitting_meV": 0, "conduction_spin_splitting_coefficient_α_eV_Å": 0}, "ground_state": {"method": "r²SCAN", "program": "dft", "energy_above_hull_meV_per_atom": 0, "magnetic_order": "none"}, "notes_on_the_results": {"notes": ["Without the coupling, neither edge is a threefold level that lies clear of the other bands, so no split-off energy is given."]}, "run_times": {"this_property": ["r²SCAN+SOC single point with band energies (44 atoms, 24 k-points, with a search for the band edges over many further k-points): 44 s on 16 vCPUs (Intel Xeon)."]}}